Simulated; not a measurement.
{"formula": "MnNiCuGa", "space_group": "F-43m", "property": "Bader charges", "method": {"name": "r²SCAN, with Bader's analysis of the density", "program": "our DFT code", "known_error": "In our tests on over 100 crystals, our DFT code's and VASP's mean charges of an element differed by 0.01 e in the median, and by about 0.3 e at most, in perchlorates, where our DFT code's match a calculation with all the electrons."}, "notes": ["A Bader charge is not an oxidation state: in a salt it's usually smaller, and in an alloy it also counts how the atoms share the space.", "Our own script averages the atoms' charges, and gives any maximum of the density on a bond between two like atoms of a non-metal or metalloid to those atoms.", "Electrons between the atoms, as in an electride, count as an atom's unless the density has a maximum there.", "The remaining notes are on the crystal's structure and ground state.", "r²SCAN can give a metal moments that are too large, or that the real one lacks, and can choose the wrong order."], "values": {"mean_charges_e": {"Mn": 0.57, "Ni": -0.32, "Cu": -0.22, "Ga": -0.04}, "mean_basin_volumes_Å3": {"Mn": 11.2, "Ni": 12.6, "Cu": 12.2, "Ga": 13.5}}, "structure": {"cell": {"a": 5.827}, "sites": [["Mn", "4a", 0, 0, 0], ["Ni", "4b", 0.5, 0.5, 0.5], ["Cu", "4c", 0.25, 0.25, 0.25], ["Ga", "4d", 0.75, 0.75, 0.75]], "relaxed_in": "r²SCAN", "starting_structure": "a calculated one from the Open Quantum Materials Database"}, "ground_state": {"method": "r²SCAN", "program": "our DFT code", "energy_above_hull_meV_per_atom": 93, "magnetic_order": "ferromagnetic"}, "run_times": {"this_property": ["Our DFT code, r²SCAN single point with Bader charges (4 atoms, 16×16×16 k-mesh, spin-polarised): 1.9 min on 4 vCPUs (Intel Xeon)."]}}